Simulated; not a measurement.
{"formula": "YCo2", "space_group": "Fd-3m", "property": "surface energy and work function", "of": {"face": "(1 1 1)", "terminations": ["Co, with Y at 0.52 Å beneath it as cut", "Y, with 3 Co at 1.55 Å beneath it as cut"]}, "method": {"name": "r²SCAN on a slab", "program": "dft", "known_error": "In our r²SCAN tests on four faces of Fe and Ni, work functions were 0.25 to 1.0 eV too low, and Fe's mean surface energy matched measurement; other magnets' are untested."}, "notes": ["The slab was started in the crystal's magnetic order, and no other was tried at the face.", "The surface stress is rough: in our test on one face of a metal, it went from 0.8 to 1.9 N/m with the mesh and the thickness.", "The moments are sizes, for each element's outermost atoms, however deep those lie. Each is within a sphere whose radius is about 0.4 of its atom's shortest bond, so a change in that bond at the face changes the value by that alone.", "The cut breaks 40.4 Y–Co (2.97 Å), 13.5 Co–Co (2.54 Å) and 13.5 Y–Y (3.11 Å) bonds per nm², for the two new faces together.", "The slab's two sides differ, so its energy and stress are their means, and any pair of numbers is in the order of the terminations.", "The slab is bare and stoichiometric. A learned potential (PET-OMat) chose its cut and starting positions, from which r²SCAN relaxed it, with its middle held. A reconstruction may have been missed, and no other thickness was tried.", "The remaining notes are on the crystal's structure and ground state.", "r²SCAN puts the magnetic metals Cr, Fe and Co too low in energy beside many of their compounds, so one that has been made can seem unstable, most of all where that element is among its competing phases.", "r²SCAN can give a metal moments that are too large, or that the real one lacks, and can choose the wrong order."], "values": {"mean_surface_energy_J_per_m2": 1.42, "work_function_eV": [3.02, 2.35], "mean_tensile_surface_stress_averaged_over_directions_N_per_m": 3.3, "outer_atoms_move_out_from_slab_middle_A": [{"Co": -0.4}, {"Y": 0.13}], "moment_within_spheres_of_topmost_atoms_μB": [{"Co": 1.86, "Y": 0.23}, {"Co": 1.74, "Y": 0.35}], "their_moment_within_spheres_in_the_crystal_μB": [{"Co": 1.47, "Y": 0.33}, {"Co": 1.47, "Y": 0.33}]}, "structure": {"origin_choice": 2, "cell": {"a": 7.174}, "sites": [["Y", "8a", 0.125, 0.125, 0.125], ["Co", "16d", 0.5, 0.5, 0.5]], "relaxed_in": "r²SCAN", "starting_structure": "a measured one from the Crystallography Open Database", "slab": {"atoms": 18, "thickness_A": 12.4, "surface_cell": {"a": 5.07, "b": 5.07, "gamma": 120.0}}}, "ground_state": {"method": "r²SCAN", "program": "dft", "energy_above_hull_meV_per_atom": 51, "magnetic_order": "ferromagnetic"}, "notes_on_the_results": {"notes": ["Another cut of this face gives 1.37 J/m²."]}, "run_times": {"this_property": ["The learned potential PET-OMat, first guess at the structure, which DFT may not use (6 atoms): 10 s on 4 vCPUs (AMD EPYC).", "The learned potential PET-OMat, screening and relaxations of candidate slabs, 3 runs (at most 96 atoms): from 30 s (1 face) to 2.9 min (7 faces) on 16 vCPUs (Intel Xeon), summing to 4.5 min.", "r²SCAN relaxation in a fixed cell, 8 runs (spin-polarised, cell with vacuum): from 30 s (18 atoms, 64 k-points, 5 steps) to 7.6 min (60 atoms, 24 k-points, 6 steps) on 16 vCPUs (AMD EPYC), summing to 24 min.", "r²SCAN single point, 12 runs (spin-polarised): from 33 s (18 atoms, 121 k-points, cell with vacuum) to 7.3 min (60 atoms, 44 k-points, cell with vacuum) on 16 vCPUs (AMD EPYC), summing to 29 min.", "r²SCAN single point, 3 runs (6 atoms, spin-polarised): from 76 s (1,936 k-points) to 2.9 min (2,288 k-points) on 4 vCPUs (AMD EPYC), summing to 5.7 min.", "Together these used 16 vCPU-hours.", "These runs were for 8 cuts of its faces together."]}}